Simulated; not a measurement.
{"property": "capture of carriers at a defect's level", "host": "silicon", "formula": "Si", "space_group": "Fd-3m", "defect": "Al on a site of Si next to Ga on a site of Si", "symbol": "Al_Si–Ga_Si", "level": "(0/-1)", "series": ["Capture at the levels of Al_Si–Ga_Si in silicon", "Capture at the (0/-1) level of Al_Si in silicon, alone and with a neighbouring defect", "Capture at the (0/-1) level of Ga_Si in silicon, alone and with a neighbouring defect"], "method": "Every value is calculated by DFT, and not measured, in our plane-wave PAW DFT code. Each is under its method's name: the screened hybrid HSE06; DD-r²SCAN, which is r²SCAN with a share of 1/ε∞ = 0.089 of unscreened exact exchange; the middle-range hybrid HISS; or plain r²SCAN, whose gap is too narrow. The cell has 216 sites, on r²SCAN's lattice, with a shifted 2×2×2 k-mesh and smooth cutoffs centred on 300 eV (HSE06 and HISS) and 360 eV (DD-r²SCAN and r²SCAN). Each charge's start came from a search of many sites, shapes and spins in r²SCAN and HSE06, on an earlier build. HSE06 relaxed those starts. To find two states that a downhill path joins, one charge's structure is then given the other charge and relaxed. Each method relaxed both states at those spins, and followed each along the line through the minima, with closed shells kept unpolarised. Lower electronic states were searched for at both minima's structures, and not at the other points. The points take a looser SCF tolerance than the default, which moved a test's energy by under 0.2 meV. Where the carrier leaves its orbital on the defect, the difference of the two curves is extended as a straight line. Levels have Kumagai and Oba's correction (Phys. Rev. B 89, 195205), and count from that method's own band edges. Cross-sections follow Alkauskas, Yan and Van de Walle (Phys. Rev. B 90, 075202), on each method's anharmonic curves. All take HSE06's electron–phonon coupling with the bands within 26 meV of the edge, uncorrected for the cell's charge, and a point charge's Sommerfeld factor at HSE06's harmonic mean mass. That analysis is by our own code. There is no spin–orbit coupling, dispersion term, vibrational entropy or narrowing of the gap by vibrations.", "lab_check": {"result": "This kind missed most of the marks that were set before it was compared with measurements. Only its levels passed. The figures are HSE06's, mostly for Si, Ge and GaN, and no gate oxide or silicon nitride was checked.", "levels": "Passed in HSE06 and DD-r²SCAN, and missed in the other two. 55 of 57 were found, and missed by 0.13 eV on average (10% of the gap), and by up to 0.67. DD-r²SCAN's missed by 0.13, HISS's by 0.18 and r²SCAN's by 0.28. Differences within a host missed by 0.14 eV, which is 90% of their mean size, though those over 0.2 eV had the right sign in 93% of pairs. The only three in oxides (Ga₂O₃ and ZnO) were all about 0.4 eV too shallow (34 to 71% of their depth). HSE06's gaps of GaN and AlN are 8% too narrow, and the other hybrids' 5 to 16% too wide. Oxides' gaps may be further off.", "relaxation_energies": "Missed. 20 were too large by 0.17 eV on average (53% of the measured mean), as an offset and not a factor, and the other hybrids' were larger still. In GaN about 0.07 eV of that comes from how the measured ones are defined. Changes within a host were good to 28%, and those over 0.1 eV had the right sign in 96% of pairs. Ten phonon energies were 37% too low, largely as they leave out the ions beyond the cell.", "light": "Missed. All 16 energies were too low, by 0.45 eV on average (17%; DD-r²SCAN's missed by 12% and HISS's by 11%) and by up to 1.3 in ZnO, though changes over 0.2 eV within a host all had the right sign. Ten widths in GaN were within 11% on average, but their order was unreliable.", "cross_sections": "Missed badly. 30 of 44 got a value. The 16 that release under three times their relaxation energy were off by a median factor of 10, and by up to 10⁵. The other 14 were off by a median factor of about 6,000, and by up to 10¹⁰ or more, nearly all too low, as were all 7 at attractive centres.", "barriers": "Missed. The cross-sections' own had a value for only 11, which missed by 0.02 eV on average, or as much as their size. Of the 16 classical barriers on the curves, 8 were under 0.1 eV, and the rest were 0.12 to 2.3 eV. So a high barrier or a small cross-section here doesn't show that the real capture is slow."}, "known_error": "A random sample, of 69 levels of 25 defects, was repeated in HSE06 in a cell about twice as large, at one k-point. In gaps over 2 eV the levels moved by 0.3% of the gap on average, the relaxation energies by 1.5% of their mean and the barriers by 5% of theirs. In narrower gaps those were 1.3%, 7% and 27%, the last mostly in a few cases. Cross-sections typically moved under twofold, but at worst by over 10⁵ (in Ge). By the later, fuller set of those repeats, about one in nine distances between the minima, and one in seven Huang–Rhys factors, moved by 10% or more. Searching 26 crossings in all coordinates changed their barriers by about 20% of their mean, and lowered 5 by over 0.1 eV. In a small cell, VASP's HSE06 repeated 172 sums of the two relaxation energies to 0.3% of their mean in the wider gaps, and to 0.5% in the narrower. In one more it ended in another electronic state, and was 55% higher. A barrier that rests on an extended curve is rough. Searching 61 defects again, with three times the random moves, found a lower state at 7 of their 183 stable charges (4%).", "definitions": "Q is the mass-weighted distance along the straight line from the higher charge's minimum (x = 0) to the lower's (x = 1). A charge's relaxation energy is its energy at the other's structure above its own minimum. Its phonon energy is from the cell's curvature along Q about that minimum, and its Huang–Rhys factor counts the phonons in its relaxation. A barrier on the curves is the least classical energy at which the two states meet, with the carrier at its band's edge. Tunnelling or a crossing off the line can make a real activation energy far lower, and a repulsive centre's field adds to it. Marcus's is (released − λ)²/4λ, for the mean relaxation energy λ, where the two are within twofold. A capture is inverted if it releases more than the final charge's relaxation energy. Light's energies are vertical ones, between the level and that band's edge. They're given where they lie in the gap and both charges keep the carrier on the defect, and don't show that it glows. A width is at half height, for a Gaussian. It takes one vibration along the line for all those in the cell, and so is narrower than they would give wherever soft and stiff ones both take part. A cross-section is for direct capture by many phonons alone, into one final structure, and is the coefficient over √(3kT/m), with the density-of-states mass. It leaves out capture through excited or hydrogen-like states, other vibrations, Auger capture and light, so a real one can be far larger. The carrier is taken to be in its band, though many oxides trap holes by themselves. A host's atom between the sites, with an empty site beside it, has sometimes just swung aside by about 1 Å, with its bonds whole. A small v is a vacancy.", "notes_with_values_in_HSE06_unless_they_name_another_method": ["Some of these results are doubtful; see the notes after them."], "band_gap_eV": {"HSE06": 1.14, "DD-r²SCAN": 1.15, "HISS": 1.42, "r²SCAN": 0.77}, "level_above_valence_band_eV": {"HSE06": 0.49, "DD-r²SCAN": 0.4, "HISS": 0.64, "r²SCAN": 0.24}, "distance_between_the_minima_u½Å": {"HSE06": 2.08, "DD-r²SCAN": 1.8, "HISS": 2.36, "r²SCAN": 1.44}, "longest_move_of_an_atom_Å": {"HSE06": 0.22, "DD-r²SCAN": 0.18, "HISS": 0.26, "r²SCAN": 0.12}, "states": [{"charge": 0, "net_spin_μB": 0, "structure_in_HSE06": "One Al lies on a 4-fold site of Si, with 3 Si at 2.40 Å and 1 Ga at 3.01 Å. One Ga lies 0.36 Å from a 4-fold site of Si, with 3 Si at 2.37 Å and 1 Al at 3.01 Å. Those two atoms are 3.01 Å apart.", "relaxation_energy_eV": {"HSE06": 0.21, "DD-r²SCAN": 0.16, "HISS": 0.29, "r²SCAN": 0.11}, "phonon_energy_meV": {"HSE06": 19, "DD-r²SCAN": 19, "HISS": 20, "r²SCAN": 20}, "Huang_Rhys_factor": {"HSE06": 11.0, "DD-r²SCAN": 8.2, "HISS": 14.0, "r²SCAN": 5.3}}, {"charge": -1, "net_spin_μB": 1, "structure_in_HSE06": "One Al lies on a 4-fold site of Si, with 3 Si at 2.41 Å and 1 Ga at 2.61 Å. One Ga lies on a 4-fold site of Si, with 3 Si at 2.37 Å and 1 Al at 2.61 Å. Those two atoms are 2.61 Å apart.", "relaxation_energy_eV": {"HSE06": 0.32, "DD-r²SCAN": 0.26, "HISS": 0.41, "r²SCAN": 0.17}, "phonon_energy_meV": {"HSE06": 29, "DD-r²SCAN": 29, "HISS": 29, "r²SCAN": 28}, "Huang_Rhys_factor": {"HSE06": 11.0, "DD-r²SCAN": 8.9, "HISS": 14.0, "r²SCAN": 6.0}}], "electron_capture": {"reaction": "Al_Si–Ga_Si(0) + e⁻ → Al_Si–Ga_Si(-1)", "centre": "neutral", "energy_released_eV": {"HSE06": 0.65, "DD-r²SCAN": 0.75, "HISS": 0.78, "r²SCAN": 0.54}, "barrier_rests_on_an_extended_curve_in": "HSE06, DD-r²SCAN and HISS", "barrier_on_the_curves_eV": {"HSE06": 0.07, "DD-r²SCAN": 0.18, "HISS": 0.07, "r²SCAN": 0.13}, "Marcus's_barrier_eV": {"HSE06": 0.14, "DD-r²SCAN": 0.35, "HISS": 0.13, "r²SCAN": 0.29}, "emitted_light_eV": {"HSE06": 0.33, "DD-r²SCAN": 0.49, "HISS": 0.36, "r²SCAN": 0.37}, "its_width_at_0_K_eV": {"HSE06": 0.21, "DD-r²SCAN": 0.2, "HISS": 0.23, "r²SCAN": 0.17}, "absorbed_light_that_frees_the_carrier_eV": {"HSE06": 0.86, "DD-r²SCAN": 0.91, "HISS": 1.07, "r²SCAN": 0.64}, "direct_multiphonon_cross_section_at_300_K_cm²": {"HSE06": 8.6e-17, "DD-r²SCAN": 2.9e-18, "HISS": 8.3e-17, "r²SCAN": 1.3e-17}, "its_range_among_the_hybrids_in_decades": 1.5, "in_HSE06": {"coupling_eV_per_u½Å": 0.0042, "coupling_taken_at": "Al_Si–Ga_Si(-1)", "Sommerfeld_factor_at_300_K": 1.0, "coefficient_at_300_K_cm³_per_s": 1.8e-09, "cross_section_cm²": {"150 K": 3.1e-17, "450 K": 1.2e-16}, "its_activation_energy_near_300_K_eV": 0.03}}, "hole_capture": {"reaction": "Al_Si–Ga_Si(-1) + h⁺ → Al_Si–Ga_Si(0)", "centre": "attractive", "energy_released_eV": {"HSE06": 0.49, "DD-r²SCAN": 0.4, "HISS": 0.64, "r²SCAN": 0.24}, "barrier_rests_on_an_extended_curve_in": "HSE06, DD-r²SCAN, HISS and r²SCAN", "barrier_on_the_curves_eV": {"HSE06": 0.19, "DD-r²SCAN": 0.19, "HISS": "0.2 to 0.4, by where the extension begins", "r²SCAN": "0.1 to over 2.5, by where the extension begins"}, "Marcus's_barrier_eV": {"HSE06": 0.05, "DD-r²SCAN": 0.04, "HISS": 0.06, "r²SCAN": 0.02}, "emitted_light_eV": {"HSE06": 0.28, "DD-r²SCAN": 0.24, "HISS": 0.35, "r²SCAN": 0.13}, "its_width_at_0_K_eV": {"HSE06": 0.14, "DD-r²SCAN": 0.12, "HISS": 0.17, "r²SCAN": 0.1}, "absorbed_light_that_frees_the_carrier_eV": {"HSE06": 0.81, "DD-r²SCAN": 0.66, "HISS": 1.05, "r²SCAN": 0.41}, "doubts_on_the_cross_section": "An attractive centre often captures much faster through its hydrogen-like states.", "direct_multiphonon_cross_section_at_300_K_cm²": {"HSE06": 6.4e-15, "DD-r²SCAN": 7.3e-15}, "its_range_among_the_hybrids_in_decades": 0.1, "in_HSE06": {"coupling_eV_per_u½Å": 0.034, "coupling_taken_at": "Al_Si–Ga_Si(0)", "Sommerfeld_factor_at_300_K": 6.9, "coefficient_at_300_K_cm³_per_s": 1e-07, "cross_section_cm²": {"150 K": 3.6e-15, "450 K": 1.1e-14}, "its_activation_energy_near_300_K_eV": 0.03}}, "agreement_between_methods": {"the_level_lies": {"in the gap's lower half": "HSE06, DD-r²SCAN, HISS and r²SCAN"}, "the_lower_barrier_on_the_curves_is": {"the electron's": "HSE06", "neither, within 0.05 eV or both too high": "DD-r²SCAN"}, "the_electron's_capture_is": {"inverted": "HSE06, DD-r²SCAN, HISS and r²SCAN"}, "the_hole's_capture_is": {"inverted": "HSE06, DD-r²SCAN, HISS and r²SCAN"}, "range_of_λ_among_the_hybrids_as_percent_of_its_mean": 53}, "atoms_in_HSE06": {"orbital_that_takes_the_carrier": "By Löwdin's projections at x = 0.5 and one k-point, which can make like atoms differ, it has 26% on Ga1 (mostly p) and 23% on Al1 (mostly p), and 8% on the half of the atoms that is furthest from the defect.", "bonds_and_near_distances_that_change_most_Å_from_0_to_-1": ["Al1–Ga1 3.010 → 2.611", "Si8–Si1 2.378 → 2.356", "Si3–Si9 2.378 → 2.356", "Si7–Si2 2.378 → 2.356", "Si10–Si4 2.375 → 2.354", "Si5–Si11 2.375 → 2.354"], "columns": "atom | place at x = 0, in Å from the defect's middle | move to x = 1, in Å | moments at x = 0 and 1, in μB", "nearest_atoms": ["Al1 | -0.87 0.87 0.87 | 0.13 -0.13 -0.13 | 0.00 0.21", "Ga1 | 0.87 -0.87 -0.87 | -0.10 0.10 0.10 | 0.00 0.26", "Si1 | 2.05 0.81 -2.05 | 0.00 -0.04 0.00 | 0.00 0.04", "Si2 | -0.81 -2.05 -2.05 | 0.05 0.00 0.00 | 0.00 0.04", "Si3 | 2.05 -2.05 0.81 | 0.00 0.00 -0.04 | 0.00 0.04", "Si4 | -2.09 2.09 -0.79 | 0.00 -0.01 0.05 | 0.00 0.03", "Si5 | 0.79 2.09 2.09 | -0.05 -0.01 -0.01 | 0.00 0.03", "Si6 | -2.09 -0.79 2.09 | 0.01 0.05 -0.01 | 0.00 0.03", "Si7 | 0.64 -3.38 -3.38 | 0.00 -0.01 -0.01 | 0.00 0.03", "Si8 | 3.38 -0.64 -3.38 | 0.01 0.00 -0.01 | 0.00 0.03", "Si9 | 3.38 -3.38 -0.64 | 0.01 -0.01 0.00 | 0.00 0.03", "Si10 | -3.42 3.42 0.67 | 0.00 0.00 0.00 | 0.00 0.02", "Si11 | -0.67 3.42 3.42 | 0.00 0.00 0.00 | 0.00 0.02"]}, "curves_in_HSE06": {"columns": "x | Q in u½Å | the cell's energy in eV above its own minimum, of Al_Si–Ga_Si(0) | of Al_Si–Ga_Si(-1). Brackets mark a point that the curve leaves out, as one charge's electrons are changing their state there or before it, and a dash one that wasn't obtained.", "points": ["-3.48 | -7.25 | 2.602 | –", "-2.60 | -5.41 | 1.412 | –", "-1.74 | -3.62 | 0.613 | (1.468)", "-0.84 | -1.75 | 0.139 | (0.868)", "0.00 | 0.00 | 0.000 | 0.321", "0.25 | 0.52 | 0.012 | 0.193", "0.50 | 1.04 | 0.050 | 0.092", "0.75 | 1.56 | 0.116 | 0.025", "1.00 | 2.08 | 0.213 | 0.000", "1.61 | 3.35 | (0.631) | 0.194", "2.03 | 4.22 | (1.106) | 0.661", "2.41 | 5.01 | (1.838) | 1.452", "2.77 | 5.77 | – | 2.646"]}, "host_crystal": {"primitive_cell_Å": ["0.0000 2.7221 -2.7221", "-2.7221 -2.7221 0.0000", "0.0000 2.7221 2.7221"], "supercell_matrix": [[-3, -6, -3], [-3, 0, 3], [-3, 0, -3]], "nearest_image_Å": 16.3, "means_over_directions_in_HSE06": {"optical_permittivity": 11.22, "static_permittivity": 11.2}, "masses_of_one_band_and_valley_in_HSE06": {"electron": {"density_of_states": 0.32, "harmonic_mean": 0.26}, "hole": {"density_of_states": 0.57, "harmonic_mean": 0.22}}}, "notes_on_the_results": {"notes_with_values_in_HSE06_unless_they_name_another_method": ["In r²SCAN the range of the hole's barrier includes an extension from a point at which two orbitals seem to mix, which tends to be too high."]}, "run_times": ["HSE06 relaxation and search for lower electronic states in our DFT code, 3 runs (216 atoms): 31 to 35 s each on one H100.", "HSE06 in our DFT code: both charges' relaxations, the points of both curves, and the searches for lower electronic states (216 atoms): 272 s on one H100.", "HSE06 relaxation of the perfect supercell, and band edges in the primitive cell, in our DFT code (216 atoms): 23 s on one H200.", "HSE06 electron–phonon couplings with the band edges in our DFT code (216 atoms): 225 s on one H100.", "DD-r²SCAN in our DFT code: both charges' relaxations, the points of both curves, and the searches for lower electronic states (216 atoms): 479 s on one H100.", "DD-r²SCAN relaxation of the perfect supercell, and band edges in the primitive cell, in our DFT code (216 atoms): 19 s on one H200.", "HISS in our DFT code: both charges' relaxations, the points of both curves, and the searches for lower electronic states (216 atoms): 359 s on one H100.", "HISS relaxation of the perfect supercell, and band edges in the primitive cell, in our DFT code (216 atoms): 29 s on one H100.", "r²SCAN in our DFT code: both charges' relaxations, the points of both curves, and the searches for lower electronic states (216 atoms): 2,946 s on 32 vCPUs (Intel Xeon 6975P-C).", "r²SCAN relaxation of the perfect supercell, and band edges in the primitive cell, in our DFT code (216 atoms): 34 s on 32 vCPUs (AMD EPYC)."]}